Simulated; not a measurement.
{"property": "formation energy and charge levels of a defect in a 2D semiconductor or insulator", "host": "monolayer HfSe₂ (1T)", "formula": "HfSe2", "defect": "Cu on a site of Hf", "symbol": "Cu_Hf", "series": ["Atoms on a site of Hf, in monolayer HfSe₂, with what is put in changing", "Monolayers with Cu on the site of a cation, with the host changing"], "method": "Plane-wave PAW DFT in our DFT code, on a free-standing monolayer that repeats only in its plane, with no symmetry and no vibrations. r²SCAN+rVV10 made 92 rough relaxations in a cell of 36 sites at one k-point, from different sites, remade bonds, random moves and net spins, and from the lowest neutral shapes among 120 relaxations in a learned potential. The search had no starts from the learned potential PET-MAD. In 3,051 other cases its starts gave a neutral form over 0.1 eV (4% of a typical gap) below the other first starts' in 1.0%, and such a form of another defect in 2.4%. That test covered only neutral states. r²SCAN+rVV10 relaxed the lowest few at each charge in the main cell of 108 sites at Γ, and HSE06, which has no dispersion here, relaxed the lowest few of those, and each charge's shape at the next. r²SCAN+rVV10 also tried HSE06's lowest. rev-vdW-DF2 relaxed only r²SCAN+rVV10's lowest, or failing that HSE06's. Each of these three functionals has its own lattice, which is held. Forces were brought under 0.025 eV/Å. The charges from −2 to +2 were tried. The screened hybrid is a single point on HSE06's structure. It is r²SCAN with a share of exact exchange that follows the sheet's calculated screening, from 8% at short range to 100% at long range. Spin–orbit coupling is only in the values that name it, which are single points with any moment along the normal. Each listed charge's lowest state in the main cell was tested by our DFT code's search for lower electronic states. A charged cell is corrected to a lone defect by our own form of the dielectric-slab correction (after Komsa and others, Phys. Rev. X 4, 031044), with r²SCAN+rVV10's static polarisabilities and the far atoms' potentials. The large cell has 192 sites.", "lab_check_and_known_error": "This kind missed its lab check for levels, sites and ionisation energies, and passed it for the type of doping. The levels were measured by tunnelling in Mo and W dichalcogenides on substrates, while these sheets are free, and are themselves uncertain by 0.1 to 0.35 eV. With spin–orbit shifts added, HSE06's one-electron levels missed 21 measured depths by 0.30 eV on average (14% of the gap, against a mark of 10%), mostly by being shallower, and ordered 87% of clearly different pairs rightly. Its charge transition levels missed 12 by 0.29 eV (15%), the screened hybrid's by 0.27 (14%), and both ordered only 55% rightly. HSE06 had the measured type of doping in 24 of 26 cases, and the site, shape or spin in 10 of 14, some of them measured on thicker crystals, and two hosts' ionisation energies missed by 3% on average. Before doubtful measurements were set aside those were 25 of 29, 10 of 15 and, for three hosts, 6%. No formation energy was checked against a measurement. In r²SCAN+rVV10, and mostly in Mo and W dichalcogenides, a cell about twice as large moved formation energies and levels by 0.02 eV on average (under 1% of the mean energy or gap), though a shallow carrier's can move by 0.2. In that functional VASP repeated 49 formation energies to 0.02 eV on average (0.7% of their mean size), and 99 levels to under 0.01 eV (0.3% of the gap). In 59 cases from across this kind, a search with three times the starts found an HSE06 state that was over 0.1 eV lower (4% of a typical gap) at 10 of 195 charges, by up to 0.85 eV, though at none in a Mo or W dichalcogenide.", "definitions": "A defect counts as named while its guests stay near their sites and no other atom leaves its own by most of a bond. Other defects of the same atoms, such as swaps, weren't searched in full. Charge transition levels are thermodynamic, between the lowest shapes and spins found at each charge, and include the weakly screened energy of charging a sheet in vacuum. Of the band gaps, only the screened hybrid's and G₀W₀'s have that energy too, so a level just beyond another method's edge (a negative depth) can be inside a free sheet's gap. The screened hybrid's depths can be a few tenths of an eV too large, as its gap is mostly wider than G₀W₀'s and lacks spin–orbit coupling. A substrate or a dielectric would narrow the gap, and make donors and acceptors shallower. A carrier spreads over the cell if its mean weight on the outer half of the atoms is over 60% of that on all. A charge that is only such a carrier isn't counted, and a method that doesn't hold a charge has no value for its levels. A defect that is positive at mid-gap acts as a donor, and one that is negative as an acceptor, while a neutral one may still be a deep trap. There two charges are given where a level lies within 0.1 eV, and a neutral defect's spread carrier counts as given up. The screening length is 2π times the in-plane polarisability. One-electron levels are Kohn–Sham eigenvalues above that method's valence band, aligned by the far atoms with no charge correction. They're among the ten bands on either side of the last filled one, less those that spread over the cell. Without spin or spin–orbit coupling each holds two electrons. HSE06's solid reservoirs have r²SCAN+rVV10's cells, which are scaled to its own minimum unless they hold layers, chains or molecules. In a limit that is rich in one of the host's elements, the monolayer sets the other's, and no further compound is considered. A method in which the monolayer is unstable against its elements has no such limits. Heights count from the bent sheet, and nearest atoms are in Å from the defect's middle, with z along the normal. Moments are Hirshfeld's. A small v is a vacancy.", "notes": ["Cu_Hf(0) is counted, in r²SCAN+rVV10 and the runs that start from it, with another shape. There: One Cu lies on a site of Hf, with 6 Se at 2.43 (×4) and 3.00 (×2) Å and 2 Hf at 3.66 Å. The sheet bends by 0.3 Å across the cell.", "At the charge +2, r²SCAN+rVV10 didn't hold a further hole at the defect.", "The charge -3 wasn't tried, and may be stable too.", "In the screened hybrid the charge +1 is stable over less than 0.15 eV, which is within the method's error."], "host_values": {"lattice_constants_Å": {"HSE06": [3.771], "r²SCAN+rVV10": [3.755], "rev-vdW-DF2": [3.75]}, "bonds_in_HSE06_Å": {"Hf–Se": [2.68]}, "band_gap_eV": {"HSE06": 1.36, "screened hybrid": 2.06, "r²SCAN+rVV10": 0.95, "rev-vdW-DF2": 0.57, "r²SCAN+rVV10 with spin–orbit coupling": 0.78, "G₀W₀ from r²SCAN, on HSE06's structure": 2.03}, "valence_band_from_the_vacuum_eV": {"HSE06": -6.14, "screened hybrid": -6.49, "r²SCAN+rVV10": -5.9, "rev-vdW-DF2": -5.69, "r²SCAN+rVV10 with spin–orbit coupling": -5.71}, "static_screening_length_in_r²SCAN+rVV10_Å": 133.8, "formation_energy_eV_per_formula_unit": {"HSE06": -4.65, "r²SCAN+rVV10": -4.4, "rev-vdW-DF2": -3.82}}, "formation_energy_when_neutral_eV": {"caution": "Some of these results are doubtful; see the notes after them.", "from fcc Cu and hcp Hf": {"HSE06": 5.94, "r²SCAN+rVV10": 5.77, "rev-vdW-DF2": 5.01, "r²SCAN+rVV10 in the large cell": 5.81}, "on the two limits": "They are lower bounds, since a guest's own compounds with the host's elements may form first, which can raise them by several eV.", "Hf-rich, with Cu from fcc Cu": {"HSE06": 5.94, "r²SCAN+rVV10": 5.77, "rev-vdW-DF2": 5.01}, "Se-rich, with Cu from fcc Cu": {"HSE06": 1.29, "r²SCAN+rVV10": 1.36, "rev-vdW-DF2": 1.19}, "notes_on_the_results": {"caution": ["The defect overlaps its images, so this value depends on the cell's size. In r²SCAN+rVV10 it moves by +0.25 eV from Γ to the zone's boundary. In r²SCAN+rVV10, rev-vdW-DF2 and r²SCAN+rVV10 in the large cell a carrier spreads over the cell, unlike in HSE06. At the charge 0, r²SCAN+rVV10 has another shape or spin than HSE06, and rev-vdW-DF2 starts from that."]}}, "charge_with_the_Fermi_level_at_mid_gap": {"HSE06": "-1", "screened hybrid": "-1", "r²SCAN+rVV10": "-1", "rev-vdW-DF2": "-1"}, "charges_stable_within_the_gap": {"HSE06": [0, -1, -2], "screened hybrid": [1, 0, -1, -2]}, "charge_transition_levels": [{"transition": "(+1/0)", "caution": "Some of these results are doubtful; see the notes after them.", "from_the_vacuum_eV": {"HSE06": -6.4, "screened hybrid": -6.38}, "above_the_valence_band_eV": {"HSE06": -0.26, "screened hybrid": 0.12}, "below_the_conduction_band_eV": {"HSE06": 1.62, "screened hybrid": 1.94}, "notes_on_the_results": {"caution": ["At the charge 0, r²SCAN+rVV10 has another shape or spin than HSE06, and rev-vdW-DF2 starts from that. At the charge +1 the carrier is lower when spread over the cell in HSE06, where a higher state that holds it is counted."]}}, {"transition": "(0/-1)", "caution": "Some of these results are doubtful; see the notes after them.", "from_the_vacuum_eV": {"HSE06": -5.79, "screened hybrid": -5.97, "r²SCAN+rVV10": -5.71, "rev-vdW-DF2": -5.51, "r²SCAN+rVV10 with spin–orbit coupling": -5.54, "r²SCAN+rVV10 in the large cell": -5.73}, "above_the_valence_band_eV": {"HSE06": 0.35, "screened hybrid": 0.53, "r²SCAN+rVV10": 0.19, "rev-vdW-DF2": 0.18, "r²SCAN+rVV10 with spin–orbit coupling": 0.17, "r²SCAN+rVV10 in the large cell": 0.17}, "below_the_conduction_band_eV": {"HSE06": 1.01, "screened hybrid": 1.53, "r²SCAN+rVV10": 0.76, "rev-vdW-DF2": 0.39, "r²SCAN+rVV10 with spin–orbit coupling": 0.61, "r²SCAN+rVV10 in the large cell": 0.79}, "notes_on_the_results": {"caution": ["The defect overlaps its images, so this value depends on the cell's size. In r²SCAN+rVV10 it moves by -0.20 eV from Γ to the zone's boundary. In r²SCAN+rVV10, rev-vdW-DF2, r²SCAN+rVV10 with spin–orbit coupling and r²SCAN+rVV10 in the large cell a carrier spreads over the cell, unlike in HSE06. At the charge 0, r²SCAN+rVV10 has another shape or spin than HSE06, and rev-vdW-DF2 starts from that."]}}, {"transition": "(-1/-2)", "from_the_vacuum_eV": {"HSE06": -5.26, "screened hybrid": -5.24, "r²SCAN+rVV10": -5.12, "rev-vdW-DF2": -5.06, "r²SCAN+rVV10 with spin–orbit coupling": -5.11, "r²SCAN+rVV10 in the large cell": -5.11}, "above_the_valence_band_eV": {"HSE06": 0.88, "screened hybrid": 1.25, "r²SCAN+rVV10": 0.78, "rev-vdW-DF2": 0.63, "r²SCAN+rVV10 with spin–orbit coupling": 0.6, "r²SCAN+rVV10 in the large cell": 0.79}, "below_the_conduction_band_eV": {"HSE06": 0.49, "screened hybrid": 0.8, "r²SCAN+rVV10": 0.17, "rev-vdW-DF2": -0.06, "r²SCAN+rVV10 with spin–orbit coupling": 0.18, "r²SCAN+rVV10 in the large cell": 0.16}}], "agreement_of_the_methods": "HSE06, r²SCAN+rVV10 and rev-vdW-DF2 agree on the sign of the formation energy from the elements, and span 0.93 eV, or 16% of the largest. HSE06, screened hybrid, r²SCAN+rVV10 and rev-vdW-DF2 agree on its charge at mid-gap. From the vacuum, the 2 functionals' (+1/0) levels span 0.02 eV, or 1% of HSE06's gap. From the vacuum, the 4 functionals' (0/-1) levels span 0.46 eV, or 34% of HSE06's gap. From the vacuum, the 4 functionals' (-1/-2) levels span 0.20 eV, or 15% of HSE06's gap.", "states": [{"charge": 1, "method": "HSE06", "net_spin_μB": 0, "structure": "One Cu lies 0.38 Å along the normal and 0.64 Å sideways from a site of Hf, with 5 Se at 2.41 (×2), 2.49 (×2) and 2.54 Å and 3 Hf at 3.17, 3.35 and 3.66 Å. From it, that site's other neighbours are 1 Se at 3.75 Å. Of the host's atoms, these have drawn together: Se–Se from 3.80 to 2.44 Å. The sheet bends by 0.5 Å across the cell.", "one_electron_levels_in_the_gap_eV": {"HSE06": ["0.20: empty, 77% on Se, 14% on Cu, 9% on Hf"]}, "charge_correction_eV": 0.42, "nearest_atoms": ["Cu 0.00 0.00 -0.41", "Se 1.33 -1.61 0.96", "Se -0.05 -2.44 -0.87", "Se -2.15 0.43 -1.39", "Se -0.03 1.64 1.36", "Se 1.84 0.60 -2.05", "Se -2.19 -1.76 2.07", "Hf 1.75 2.64 -0.42", "Hf -2.02 2.65 -0.01", "Hf 3.62 -0.55 -0.53", "Hf -3.86 -0.66 0.48", "Hf -2.11 -3.83 0.60", "Se -0.27 3.77 -1.73", "Hf 1.90 -4.13 0.00"], "next_states_found": [{"higher_by_eV": {"HSE06": 0.49}, "net_spin_μB": 0, "structure": "One Cu lies on a site of Hf, with 6 Se at 2.48 (×5) and 2.49 Å."}]}, {"charge": 0, "method": "HSE06", "net_spin_μB": 1, "structure": "One Cu lies 0.42 Å along the normal and 0.68 Å sideways from a site of Hf, with 5 Se at 2.41, 2.43, 2.51 (×2) and 2.62 Å and 2 Hf at 3.12 and 3.27 Å. From it, that site's other neighbours are 1 Se at 3.75 Å. Of the host's atoms, these have drawn together: Se–Se from 3.80 to 2.43 Å. The sheet bends by 0.4 Å across the cell.", "largest_moments_μB": ["Cu 0.32", "Se 0.21", "Se 0.20", "Se 0.06"], "Bader_charges_e": ["Cu +0.50"], "one_electron_levels_in_the_gap_eV": {"HSE06": ["0.67: down, empty, 62% on Se, 28% on Cu, 10% on Hf"], "r²SCAN+rVV10 with spin–orbit coupling": ["0.27 (×2): empty"]}, "nearest_atoms": ["Cu 0.00 0.00 0.45", "Se 2.14 -1.25 0.87", "Se 0.79 -2.04 -0.99", "Se 0.73 2.06 1.46", "Se -1.36 0.81 -1.39", "Se -1.44 -1.36 1.99", "Se 2.65 0.99 -2.02", "Hf -3.11 -0.24 0.33", "Hf -1.24 3.00 0.03", "Hf -1.30 -3.47 0.45", "Hf 2.51 2.95 -0.39", "Hf 4.40 -0.15 -0.56", "Se -3.12 2.03 1.71", "Hf 2.64 -3.76 -0.01"], "next_states_found": [{"higher_by_eV": {"HSE06": 0.13}, "net_spin_μB": 1, "structure": "One Cu lies on a site of Hf, with 4 Se at 2.43 Å and 2 Hf at 3.67 Å. From it, that site's other neighbours are 2 Se at 3.07 Å. The sheet bends by 0.3 Å across the cell."}, {"higher_by_eV": {"HSE06": 0.22}, "net_spin_μB": 3, "structure": "One Cu lies on a site of Hf, with 6 Se at 2.60 (×4) and 2.62 (×2) Å."}]}, {"charge": -1, "method": "HSE06", "net_spin_μB": 0, "structure": "One Cu lies on a site of Hf, with 4 Se at 2.43 Å and 2 Hf at 3.66 Å. From it, that site's other neighbours are 2 Se at 3.06 Å. The sheet bends by 0.3 Å across the cell.", "Bader_charges_e": ["Cu +0.56"], "one_electron_levels_in_the_gap_eV": {"HSE06": ["0.88: empty, 65% on Se, 21% on Cu, 14% on Hf"], "r²SCAN+rVV10 with spin–orbit coupling": ["0.25 (×2): empty"]}, "charge_correction_eV": 0.45, "nearest_atoms": ["Cu 0.00 0.00 0.00", "Se -0.13 -2.02 -1.34", "Se -1.81 0.90 -1.34", "Se 0.12 2.02 1.35", "Se 1.81 -0.91 1.34", "Se 2.04 1.18 -1.94", "Se -2.06 -1.19 1.95", "Hf -1.83 3.16 0.00", "Hf 1.83 -3.17 0.00", "Hf 1.92 3.18 -0.36", "Hf 3.72 0.07 -0.36", "Hf -1.93 -3.19 0.36", "Hf -3.73 -0.08 0.36"], "next_states_found": [{"higher_by_eV": {"HSE06": 0.08}, "net_spin_μB": 0, "structure": "One Cu lies 0.43 Å along the normal and 0.96 Å sideways from a site of Hf, with 5 Se at 2.42 (×2), 2.45, 2.81 and 2.85 Å and 2 Hf at 2.90 and 2.95 Å. From it, that site's other neighbours are 1 Se at 3.81 Å. Of the host's atoms, these have drawn together: Se–Se from 3.80 to 2.42 Å. The sheet bends by 0.3 Å across the cell."}, {"higher_by_eV": {"HSE06": 0.11}, "net_spin_μB": 2, "structure": "One Cu lies on a site of Hf, with 6 Se at 2.61 Å."}]}, {"charge": -2, "method": "HSE06", "net_spin_μB": 1, "structure": "One Cu lies 0.05 Å along the normal and 0.08 Å sideways from a site of Hf, with 5 Se at 2.56 (×4) and 2.87 Å and 4 Hf at 3.62 Å. From it, that site's other neighbours are 1 Se at 3.07 Å. The sheet bends by 0.2 Å across the cell.", "largest_moments_μB": ["Cu 0.41", "Se 0.12", "Se 0.12", "Se 0.12", "Se 0.12"], "Bader_charges_e": ["Cu +0.64"], "one_electron_levels_in_the_gap_eV": {"HSE06": [], "r²SCAN+rVV10 with spin–orbit coupling": ["0.60: empty"]}, "charge_correction_eV": 1.81, "nearest_atoms": ["Cu 0.00 0.00 -0.05", "Se -1.92 0.93 -1.44", "Se -0.15 -2.13 -1.45", "Se 1.80 -1.01 1.46", "Se 0.03 2.07 1.46", "Se 1.97 1.14 -1.80", "Se -2.11 -1.22 1.81", "Hf -1.87 3.09 0.00", "Hf 1.74 -3.17 0.00", "Hf 3.62 0.01 -0.18", "Hf 1.81 3.13 -0.18", "Hf -1.95 -3.20 0.20", "Hf -3.74 -0.09 0.20"]}], "lowest_neutral_shapes_of_the_search": [{"method": "r²SCAN+rVV10, roughly, in the small cell", "above_the_lowest_eV": 0.0, "net_spin_μB": 1, "structure": "One Cu lies on a site of Hf, with 6 Se at 2.49 (×4) and 2.69 (×2) Å."}, {"method": "r²SCAN+rVV10, roughly, in the small cell", "above_the_lowest_eV": 0.23, "net_spin_μB": 1, "structure": "One Cu lies 0.38 Å along the normal and 0.65 Å sideways from a site of Hf, with 5 Se at 2.42 (×2), 2.49 (×2) and 2.53 Å and 3 Hf at 3.10, 3.29 and 3.65 Å. From it, that site's other neighbours are 1 Se at 3.69 Å. Of the host's atoms, these have drawn together: Se–Se from 3.79 to 2.50 Å. The sheet bends by 0.2 Å across the cell."}, {"method": "r²SCAN+rVV10, roughly, in the small cell", "above_the_lowest_eV": 0.28, "net_spin_μB": 1, "structure": "One Cu lies 0.18 Å along the normal and 0.33 Å sideways from a site of Hf, with 5 Se at 2.40 (×2), 2.42 (×2) and 2.72 Å and 3 Hf at 3.41, 3.51 and 3.66 Å. From it, that site's other neighbours are 1 Se at 3.37 Å. Around a taken site of Hf, Se–Se has closed from 3.79 to 2.95 Å. The sheet bends by 0.2 Å across the cell."}], "run_times": ["r²SCAN+rVV10 single point in our DFT code (36 atoms): 17 s on 4 vCPUs (AMD EPYC).", "r²SCAN+rVV10 rough relaxations of the search, up to eight in turn, in our DFT code, 21 runs (36 atoms): 59 to 1,297 s each on 4 vCPUs (AMD EPYC 9755).", "relaxations with a learned potential, and not DFT (36 atoms): 5 s on one shared H100.", "r²SCAN+rVV10 single point in our DFT code, 5 runs (108 atoms): 53 to 272 s each on 16 vCPUs (AMD EPYC, AMD EPYC 9755, Intel Xeon 6975P-C).", "r²SCAN+rVV10 relaxation in our DFT code, 17 runs (108 atoms): 262 to 1,032 s each on 16 vCPUs (AMD EPYC 9755, Intel Xeon 6975P-C, Intel Xeon Platinum 8488C).", "HSE06 single point in our DFT code (108 atoms): 14 s on one H200.", "HSE06 relaxation in our DFT code, 16 runs (108 atoms): 18 to 103 s each on one H100.", "HSE06 search for a lower electronic state in our DFT code, 5 runs (108 atoms): 48 to 108 s each on one H100.", "screened hybrid single point in our DFT code (108 atoms): 35 s on one H200.", "screened hybrid single point with a search for a lower electronic state in our DFT code, 4 runs (108 atoms): 72 to 150 s each on one H100.", "rev-vdW-DF2 single point in our DFT code (108 atoms): 38 s on 16 vCPUs (AMD EPYC).", "rev-vdW-DF2 relaxation with a search for a lower electronic state in our DFT code, 4 runs (108 atoms): 135 to 1,158 s each on 16 vCPUs (AMD EPYC 9755, Intel Xeon 6975P-C, Intel Xeon Platinum 8488C).", "r²SCAN+rVV10 search for a lower electronic state in our DFT code, 5 runs (108 atoms): 509 to 1,185 s each on 16 vCPUs (AMD EPYC 9755).", "r²SCAN+rVV10 spin–orbit single point in our DFT code (108 atoms): 21 s on one H100.", "r²SCAN+rVV10 spin–orbit single point with a search for a lower electronic state in our DFT code, 3 runs (108 atoms): 33 to 59 s each on one H100.", "r²SCAN+rVV10 single point in our DFT code (192 atoms): 18 s on one H200.", "r²SCAN+rVV10 relaxation in our DFT code, 3 runs (192 atoms): 30 to 50 s each on one H100."]}